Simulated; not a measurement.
{"property": "binding of a point defect to a dislocation", "host": "Si", "host_structure": "diamond-cubic", "dislocation": "30° Shockley partial", "burgers_vector": "1/6⟨112⟩, 2.22 Å long", "line": "⟨110⟩", "glide_plane": "{111}", "form": "glide set, with its core atoms paired along the line", "defect": "interstitial Ni", "series": ["Interstitials at the 30° Shockley partial in Si, by defect", "Interstitial Ni at the dislocations of Si, by dislocation", "Interstitial Ni at the 30° Shockley partial in diamond-cubic elements, by host"], "definition": "The defect's energy in the perfect crystal less that at its best place found at the core, each over the same cell without it, so that a positive value means attraction. The defect is defined by the atoms added and removed, and may take any shape. The main value has the Fermi level at the middle of each method's own gap, and on each side the charge that HSE06 makes stable there, among those found. The cores' own bands keep their filling.", "cell": "A periodic cell of 576 atoms, 15.4 Å long along the line, has two straight dislocations of opposite sign, joined by a ribbon of intrinsic stacking fault. Each lies 18 Å from the nearest other, and the cell was strained to cancel its mean stress, except along the line. One dislocation takes the defect.", "method": "Plane-wave PAW DFT in our DFT code, at 0 K, with no vibrations or spin–orbit coupling. Every run has a cutoff of 330 eV (the middle of its fade, and below the program's default for many elements) and Gaussian smearing of 0.01 eV. r²SCAN relaxed the structures, at its own lattice. The values in HSE06 and a dielectric-dependent r²SCAN hybrid (8.5% exact exchange, which is 1/ε∞ in r²SCAN) are single points on those. Each supercell's energy follows our DFT code's search for lower electronic states, magnetic ones included. The reference is a perfect supercell of 576 atoms with the same length along the line. Forces are under 0.02 eV/Å, at the k-point (¼, ¼, ¼). Charged cells have Kumagai and Oba's correction, with r²SCAN's static permittivity (a mean of 11.7), and the two cells are aligned by the potential at the atoms farthest from the cores. A charge counts only where our own test finds its carriers bound to the defect, and not spread through the cell or along a core. A carrier that only a hybrid's own relaxation would trap is missed.", "search": "At the core the learned potential PET-OMat made 96 relaxations, from unlike hollows and other places and from random leaps. At each charge of the main search another learned potential relaxed 76 starts. In 48 more in all, the interstitial had changed places with a near atom. DFT relaxed 7 structures: the lowest of those, and at other charges its own lowest. The perfect crystal was searched likewise, with 4 in DFT.", "known_errors": "This kind of calculation missed its small check against measurements. In Si, r²SCAN binds neutral O 44% and neutral B 90% more strongly than measured, and neutral Au 53% more weakly, though measurements average over sites. A weaker check of sites, mostly against images of nitride alloys, passed with 9 of 10: in eight cases in GaN, AlN and diamond (four from one experiment) r²SCAN puts the solute on the observed side of the core, as its size alone would, and in GaN it picks the dislocation that gathers more Al, but not the one that gathers more Mg. Binding energies in other hosts, and the charge levels, are unchecked. In 15 repeats, a cell with 1.8 times the atoms changed r²SCAN's binding by 0.025 eV (3%) on average, and by up to 0.08 eV (20%) for a charged dopant in GaAs. In 5, a longer line changed it by 0.016 eV (1%) on average. In 29 random cases, two searches from different seeds, one twice as wide and neither with exchanges of atoms, gave main values within 0.05 eV in 25. For a vacancy and an interstitial in SiC they differed by 0.6 and 0.7 eV (19 and 66%). In 6 cases the energy at some charge differed by over 0.1 eV, so the other charges and the levels are less sure. On 67 bindings in 14 semiconductors, r²SCAN in VASP differed by 0.024 eV (2%) on average, and at most by 0.18 eV (43%), for Cu in InP. That leaves out five in which VASP ended in another spin state, and those in which it gave no value. In 58 tests of r²SCAN, PBEsol and RPBE on small cells, these settings gave forces within 0.5% of those at 600 eV with the default cores.", "charge": {"at_the_core": 0, "in_the_perfect_crystal": 0}, "binding_energy_eV": {"r²SCAN": 0.64, "HSE06": 0.61, "dielectric-dependent r²SCAN hybrid": 0.64}, "agreement": "All find attraction. They span 0.03 eV, or 5% of their mean size.", "by_charge": {"+2": {"r²SCAN at the core": "leaves holes in a band", "r²SCAN in the perfect crystal": "leaves holes in a band"}, "0": {"r²SCAN at the core": "6 Si at 2.28–2.37 Å, 0.0 μB", "r²SCAN in the perfect crystal": "6 Si at 2.29–2.36 Å, 0.0 μB", "binding_eV": {"r²SCAN": 0.64, "HSE06": 0.61}}, "−2": {"r²SCAN at the core": "leaves electrons in a band", "r²SCAN in the perfect crystal": "not calculated"}}, "charge_levels": {"about": "Transitions between the charges that count, in eV above the perfect crystal's valence edge, so with no shallow, hydrogen-like ones. HSE06 has only the charges that r²SCAN makes stable in or near its gap, at the core or in the crystal. The core's are given only within the window in which the clean core stays neutral, as judged by the clean array's bands and by opening a bond to trap two carriers.", "r²SCAN": {"crystal's_gap": 0.77, "in_the_perfect_crystal": "none found", "window": [0.14, 0.73], "at_the_core": "none found", "binding_eV_with_the_Fermi_level_at_the_window's_ends": [0.64, 0.64]}, "HSE06": {"crystal's_gap": 1.15, "in_the_perfect_crystal": "none found", "window": [0.16, 1.11], "at_the_core": "none found", "binding_eV_with_the_Fermi_level_at_the_window's_ends": [0.61, 0.61]}}, "by_place": {"about": "r²SCAN's binding at each unlike place that it relaxed, with the charge 0 there and in the perfect crystal.", "columns": ["x from the core's middle (Å)", "y", "the clean site's volume (% over the crystal's)", "nearest atoms", "binding (eV)"], "rows": [[0.0, -1.2, 3.7, "6 Si at 2.28–2.37 Å", 0.64], [3.3, -1.4, 0.3, "7 Si at 2.18–2.53 Å", 0.53], [3.2, -1.3, 1.9, "7 Si at 2.18–2.62 Å", 0.43], [2.2, 1.8, 0.8, "8 Si at 2.23–2.55 Å", 0.4], [-1.4, 1.7, 0.1, "6 Si at 2.23–2.39 Å", 0.26]]}, "structures_in_r²SCAN": {"about": "Of the main states. Atoms are given in Å from the guest, with z along the line, and at the core y normal to {111}. The crystal's nearest neighbours are 2.36 Å apart. An interstitial's clean site is the six nearest atoms of the clean cell. A Löwdin charge depends on its basis, and suits only a comparison of the two places.", "clean_core": {"period_ang": 7.7, "in_7.70_ang_of_line": {"rings_of_3_4_5_or_7_atoms": {"5": 3}, "atoms_without_their_four_usual_neighbours": {}}, "shortest_and_longest_bonds_ang": {"Si–Si": [2.31, 2.46]}, "least_and_greatest_bond_angle_deg": [90, 126]}, "at_the_core": {"ang_from_the_core's_middle": 1.2, "side": "away from the extra half-plane (stretched)", "clean_site's_Voronoi_volume_percent_over_the_crystal's": 3.7, "electron's_potential_energy_at_the_clean_site_over_the_far_atoms'_eV": -0.1, "nearest_atoms": "6 Si at 2.28–2.37 Å", "host_atoms_that_moved_over_0.3_bonds": 0, "Lowdin_charge_e": 0.5, "moment_added_to_the_cell_muB": 0.0, "atoms": ["Ni 0.00 0.00 0.00", "Si 0.03 2.07 0.96", "Si 2.04 1.04 -0.09", "Si 1.81 -1.33 -0.53", "Si -0.56 -2.05 -0.98", "Si -2.04 1.06 0.55", "Si -1.71 -1.33 0.95", "Si -0.50 -2.07 2.93", "Si -1.73 -1.29 -2.97", "Si -3.02 1.85 -1.46", "Si 2.92 -2.14 1.38", "Si 0.07 2.03 3.38", "Si 1.78 -1.33 3.28", "Si -1.87 1.05 -3.39", "Si 3.26 1.81 1.78", "Si 3.11 1.83 -2.05"]}, "in_the_perfect_crystal": {"nearest_atoms": "6 Si at 2.29–2.36 Å", "host_atoms_that_moved_over_0.3_bonds": 0, "Lowdin_charge_e": 0.51, "moment_added_to_the_cell_muB": 0.0, "relaxation_volume_from_the_cell's_pressure_ang3": 4.3, "atoms": ["Ni 0.00 0.00 0.00", "Si -0.86 2.12 0.00", "Si 0.28 -1.11 1.98", "Si 0.28 -1.11 -1.98", "Si 1.42 -1.88 0.00", "Si 0.30 1.30 1.94", "Si 0.30 1.30 -1.94", "Si -3.03 -1.07 0.00", "Si -1.95 -1.88 1.94", "Si -3.07 1.29 0.00", "Si -1.95 -1.88 -1.94", "Si 2.52 2.07 1.93", "Si 2.52 2.07 -1.93", "Si 3.64 -1.08 0.00", "Si 3.62 1.28 0.00"]}}, "run_times": ["r²SCAN relaxation of the host alone in the dipole's cell, with a search for lower electronic states, in our DFT code (576 atoms): 293 s on 32 vCPUs (AMD EPYC).", "a search of a defect's sites and shapes, with the learned potential PET-OMat, 2 runs (576 atoms): 174 to 429 s each on 16 vCPUs (AMD EPYC).", "r²SCAN relaxation of the defect in the dipole's cell, with a search for lower electronic states, in our DFT code, 7 runs (577 atoms): 500 to 803 s each on 32 vCPUs (AMD EPYC).", "relaxations with a learned potential, and not DFT, 8 runs (577 atoms): 5 to 21 s each on one shared H100.", "HSE06 single point of the defect in the dipole's cell, with a search for lower electronic states, in our DFT code (577 atoms): 57 s on one H200.", "HSE06 single point of the host alone in the dipole's cell, with a search for lower electronic states, in our DFT code (576 atoms): 46 s on one H100.", "r²SCAN relaxation of carriers that the clean core traps, in the dipole's cell, with a search for lower electronic states, in our DFT code, 2 runs (576 atoms): 335 to 360 s each on 32 vCPUs (AMD EPYC).", "dielectric-dependent r²SCAN hybrid single point of the defect in the dipole's cell, with a search for lower electronic states, in our DFT code (577 atoms): 73 s on one H200.", "dielectric-dependent r²SCAN hybrid single point of the host alone in the dipole's cell, with a search for lower electronic states, in our DFT code (576 atoms): 57 s on one H200.", "r²SCAN relaxation of the host alone in the perfect supercell, with a search for lower electronic states, in our DFT code (576 atoms): 321 s on 32 vCPUs (AMD EPYC).", "r²SCAN relaxation of the defect in the perfect supercell, with a search for lower electronic states, in our DFT code, 4 runs (577 atoms): 494 to 1,187 s each on 32 vCPUs (AMD EPYC).", "HSE06 single point of the defect in the perfect supercell, with a search for lower electronic states, in our DFT code (577 atoms): 60 s on one H200.", "HSE06 single point of the host alone in the perfect supercell, with a search for lower electronic states, in our DFT code (576 atoms): 47 s on one H100.", "dielectric-dependent r²SCAN hybrid single point of the defect in the perfect supercell, with a search for lower electronic states, in our DFT code (577 atoms): 72 s on one H200.", "dielectric-dependent r²SCAN hybrid single point of the host alone in the perfect supercell, with a search for lower electronic states, in our DFT code (576 atoms): 56 s on one H200."]}